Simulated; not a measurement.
{"title": "The residual resistivity of W (bcc) with Ag on sites of W, 3.0 for each 100 of all its sites", "composition, at.%": {"W": 97.0, "Ag": 3.0}, "the perfect crystal": "W (bcc), Im-3m (229)", "series": ["The residual resistivity of W (bcc) with Ag on sites of W", "The residual resistivity of W (bcc) with defects, about 3 for each 100 of all the crystal's sites", "The residual resistivity of metals with Ag on sites of the host, about 3 for each 100 of all the crystal's sites"], "method": "The Kubo–Greenwood formula, summed by our own script on the levels and velocities of plane-wave PAW DFT in VASP 6.6.1, in r²SCAN, PBEsol and LDA, all on structures that PBEsol relaxed at 400 eV on 2×2×2 k-points. Each method has one self-consistent run on each cell, on 8 other inequivalent k-points, at 400 eV, with a Gaussian smearing of 0.1 eV and the PBE PAW datasets Ag and W. The runs have no spin, and no moments were tried. A periodic cell conducts perfectly by itself, so each one's conductivity, as a mean over directions, was summed with an added scattering rate η of 0.1 to 0.5 eV (a Lorentzian's half width), and fitted to 1/(ρ + aη) + cη. The result is the cells' mean ρ, and the extrapolation is our own. The atoms are at rest, so it leaves out phonons, as well as grain boundaries, surfaces, spin–orbit coupling and localisation beyond the cell.", "structures found by": "Three supercells of different shapes each had 200 W sites. In each, 6 random W atoms were replaced by Ag. Each cell was shaken and relaxed on the learned potential PET-MAD, and PBEsol then relaxed its atoms and its cell. The disorder is frozen in, and wasn't annealed. We didn't calculate whether the crystal would hold so much, or would hold it in this form, so a real film may instead have other defects, clusters or a second phase.", "our tests": "We compared about 680 of our results with about 3 defects for each 100 sites, in PBEsol, with the dilute limit by another method and program, which they needn't match exactly. In hosts with ample carriers, about 530 defects with no spin gave a median of 0.99 times that limit, with four fifths between 0.78 and 1.22 times, and all between 0.3 and 2.5. Another 70 weak scatterers, whose limit is under 5 µΩ·cm, gave 0.8 to 2.3 times, and 34 that were run with spin 0.2 to 1.9. In semimetals and other hosts with few carriers, 46 gave 0.1 to 3.3 times. That leaves out the cases that we call unresolved and ten whose guests lay in another place, and no larger amount was compared. The functionals share these errors, so their spread is no bound on them.", "lab check": "This method narrowly passed its lab check on crystals. r²SCAN (or PBEsol, for three with moments) was off by a factor of 1.32 on average, where our limit for passing is 1.35, against the measured residual resistivities of 21 crystals with 2 to 26% of vacancies or solutes. It gave 0.6 to 1.3 times the measured value, but 3.5 times for one nitride whose perfect crystal is unstable. It put in the right order all ten pairs that differ only in amount, and whose measured values differ by over 20%. None had interstitials or exchanged atoms, and none was of NiAl, TiN, Ru, Mo, Rh or Ir.", "doubts": ["Spin–orbit coupling, which these values lack, raised the resistivity of a lone defect of their sort by 15% in our other runs."], "results": {"r²SCAN": {"the residual resistivity, in µΩ·cm": 25.5, "the same from each cell alone, µΩ·cm": [24.2, 25.7, 26.6], "the same from η of 0.2 to 0.6 eV, µΩ·cm": 29.8, "the same for the perfect crystal, which should give zero, µΩ·cm": 0.1, "states at the Fermi level, per eV and atom": 0.44, "the perfect crystal's states there": 0.4}, "PBEsol": {"the residual resistivity, in µΩ·cm": 24.6, "the same from each cell alone, µΩ·cm": [23.3, 24.9, 25.5], "the same from η of 0.2 to 0.6 eV, µΩ·cm": 28.2, "the same for the perfect crystal, which should give zero, µΩ·cm": 0.1, "states at the Fermi level, per eV and atom": 0.48, "the perfect crystal's states there": 0.44}, "LDA": {"the residual resistivity, in µΩ·cm": 23.6, "the same from each cell alone, µΩ·cm": [22.7, 21.6, 26.4], "the same from η of 0.2 to 0.6 eV, µΩ·cm": 26.7, "the same for the perfect crystal, which should give zero, µΩ·cm": 0.1, "states at the Fermi level, per eV and atom": 0.49, "the perfect crystal's states there": 0.45}}, "the methods' range, as % of their mean": 8, "the resistivity over the number of defects for each 100 of all the sites, µΩ·cm": {"r²SCAN": 8.5, "PBEsol": 8.2, "LDA": 7.9}, "each element's rough share of the states at the Fermi level within the atoms' spheres, in r²SCAN, %": {"W": 98, "Ag": 2}, "the relaxed cells, in PBEsol": {"density, g/cm³": 19.4, "the perfect crystal's density, g/cm³": 19.7, "swelling over the perfect crystal with as many sites, % by volume (unsure by 0.5 points or more)": 0.1, "the largest principal strain of any cell against the perfect crystal, at equal volumes, % (unsure by up to 2 points)": 0.1, "rms move of the atoms from their sites, Å": 0.03, "shortest and typical distance from an atom of the first element to the nearest of the second, Å": {"Ag–Ag": [2.69, 5.35], "Ag–W": [2.73, 2.76], "W–W": [2.64, 2.7]}}, "the first cell": {"vectors, Å": [[-3.145, -6.291, -12.58], [3.146, -12.576, 6.287], [-14.152, -1.57, 4.716]], "atoms, Å": [["Ag", -7.86, -11.01, -4.73], ["Ag", -9.44, -15.72, 0.0], ["Ag", -4.71, -11.0, 1.57], ["Ag", -12.57, -6.28, 3.14], ["Ag", -9.43, -3.14, 3.14], ["Ag", -7.87, -1.58, 1.59], ["W", -9.47, -18.85, -3.12], ["W", -7.86, -17.31, -4.73], ["W", -6.3, -15.73, -6.28], ["W", -6.26, -18.86, -3.12], ["W", -4.72, -17.29, -4.72], ["W", -3.15, -15.73, -6.29], ["W", -1.57, -14.15, -7.86], ["W", -1.57, -17.29, -4.72], ["W", -14.16, -14.14, -4.72], ["W", -12.58, -12.57, -6.29], ["W", -14.16, -17.29, -1.58], ["W", -12.58, -15.72, -3.15], ["W", -11.01, -14.15, -4.73], ["W", -9.45, -12.61, -6.31], ["W", -7.85, -11.01, -7.83], ["W", -6.29, -9.43, -9.44], ["W", -4.73, -7.86, -11.0], ["W", -12.59, -18.86, 0.0], ["W", -11.04, -17.31, -1.59], ["W", -9.43, -15.73, -3.12], ["W", -7.86, -14.14, -4.72], ["W", -6.26, -12.61, -6.31], ["W", -4.71, -11.01, -7.86], ["W", -3.14, -9.44, -9.43], ["W", -7.84, -17.31, -1.6], ["W", -6.29, -15.72, -3.15], ["W", -4.71, -14.15, -4.72], ["W", -3.14, -12.58, -6.29], ["W", -1.57, -11.0, -7.87], ["W", -4.7, -17.29, -1.57], ["W", -3.15, -15.72, -3.15], ["W", -1.56, -14.15, -4.72], ["W", -0.01, -15.72, -3.15], ["W", -15.72, -9.43, -6.29], ["W", -14.17, -7.83, -7.85], ["W", -14.14, -11.0, -4.71], ["W", -12.58, -9.42, -6.32], ["W", -10.98, -7.83, -7.86], ["W", -14.16, -14.15, -1.57], ["W", -12.59, -12.57, -3.15], ["W", -10.98, -11.0, -4.72], ["W", -9.46, -9.4, -6.3], ["W", -7.85, -7.86, -7.86], ["W", -6.29, -6.29, -9.43], ["W", -12.56, -15.72, 0.0], ["W", -11.04, -14.13, -1.6], ["W", -9.46, -12.6, -3.12], ["W", -6.26, -9.41, -6.32], ["W", -4.71, -7.86, -7.87], ["W", -3.14, -6.29, -9.44], ["W", -11.04, -17.32, 1.59], ["W", -7.84, -14.13, -1.6], ["W", -6.26, -12.59, -3.13], ["W", -4.75, -11.0, -4.71], ["W", -3.14, -9.44, -6.29], ["W", -1.57, -7.86, -7.86], ["W", -7.83, -17.32, 1.59], ["W", -6.31, -15.72, 0.0], ["W", -4.71, -14.16, -1.57], ["W", -3.14, -12.58, -3.15], ["W", -1.58, -11.01, -4.72], ["W", -3.15, -15.72, 0.0], ["W", -1.57, -14.15, -1.58], ["W", -0.01, -12.58, -3.15], ["W", 0.0, -15.72, 0.0], ["W", -14.15, -7.87, -4.72], ["W", -12.57, -6.26, -6.28], ["W", -14.15, -11.0, -1.57], ["W", -12.58, -9.43, -3.16], ["W", -11.01, -7.86, -4.73], ["W", -9.42, -6.28, -6.28], ["W", -12.58, -12.57, 0.0], ["W", -11.01, -11.0, -1.57], ["W", -9.46, -9.4, -3.12], ["W", -7.86, -7.88, -4.72], ["W", -6.29, -6.28, -6.29], ["W", -4.72, -4.72, -7.86], ["W", -12.58, -15.72, 3.14], ["W", -11.04, -14.12, 1.6], ["W", -9.44, -12.61, 0.0], ["W", -7.86, -11.0, -1.61], ["W", -6.26, -9.41, -3.13], ["W", -4.71, -7.86, -4.72], ["W", -3.15, -6.29, -6.29], ["W", -9.43, -15.72, 3.11], ["W", -7.84, -14.12, 1.6], ["W", -6.31, -12.6, -0.03], ["W", -4.72, -11.0, -1.54], ["W", -3.14, -9.43, -3.15], ["W", -1.58, -7.87, -4.72], ["W", -6.28, -15.72, 3.15], ["W", -4.71, -14.12, 1.58], ["W", -3.12, -12.6, -0.03], ["W", -1.57, -11.01, -1.58], ["W", -14.15, -11.01, 1.57], ["W", -1.57, -14.15, 1.57], ["W", 0.01, -12.58, 0.0], ["W", 1.57, -14.14, 1.57], ["W", -15.73, -6.29, -3.14], ["W", -14.15, -7.86, -1.58], ["W", -12.58, -6.29, -3.13], ["W", -12.58, -9.44, -0.01], ["W", -11.01, -7.85, -1.58], ["W", -9.43, -6.29, -3.14], ["W", -7.85, -4.71, -4.72], ["W", -12.58, -12.56, 3.15], ["W", -11.0, -11.0, 1.57], ["W", -9.43, -9.45, 0.0], ["W", -7.87, -7.85, -1.57], ["W", -6.29, -6.29, -3.14], ["W", -4.72, -4.72, -4.72], ["W", -11.01, -14.15, 4.72], ["W", -9.44, -12.57, 3.14], ["W", -7.84, -11.0, 1.56], ["W", -6.31, -9.41, -0.02], ["W", -4.71, -7.85, -1.58], ["W", -3.15, -6.29, -3.15], ["W", -1.58, -4.72, -4.73], ["W", -9.44, -15.71, 6.27], ["W", -7.87, -14.15, 4.71], ["W", -6.31, -12.6, 3.17], ["W", -3.11, -9.41, -0.03], ["W", -1.57, -7.86, -1.58], ["W", -4.72, -14.15, 4.75], ["W", -3.12, -12.6, 3.17], ["W", -1.6, -11.0, 1.57], ["W", 0.0, -9.44, 0.0], ["W", -1.57, -14.16, 4.72], ["W", 0.0, -12.58, 3.15], ["W", 1.56, -11.0, 1.57], ["W", -14.16, -4.72, -1.57], ["W", -14.18, -7.88, 1.54], ["W", -12.59, -6.29, 0.02], ["W", -11.01, -4.72, -1.59], ["W", -12.58, -9.4, 3.14], ["W", -10.98, -7.89, 1.54], ["W", -9.43, -6.3, -0.01], ["W", -7.87, -4.72, -1.59], ["W", -6.29, -3.15, -3.15], ["W", -11.01, -11.01, 4.71], ["W", -9.44, -9.42, 3.14], ["W", -7.86, -7.86, 1.57], ["W", -6.28, -6.29, -0.01], ["W", -4.7, -4.72, -1.58], ["W", -3.15, -3.14, -3.14], ["W", -11.01, -14.14, 7.86], ["W", -9.45, -12.57, 6.28], ["W", -7.88, -11.0, 4.71], ["W", -6.31, -9.41, 3.18], ["W", -4.71, -7.89, 1.57], ["W", -3.15, -6.28, 0.0], ["W", -1.54, -4.71, -1.57], ["W", -7.88, -14.11, 7.83], ["W", -6.32, -12.56, 6.27], ["W", -4.72, -11.0, 4.69], ["W", -3.12, -9.41, 3.17], ["W", -1.57, -7.86, 1.57], ["W", -0.03, -6.32, 0.02], ["W", -3.12, -12.56, 6.28], ["W", -1.57, -11.0, 4.72], ["W", 0.01, -9.43, 3.14], ["W", 0.0, -12.58, 6.29], ["W", 1.57, -11.0, 4.71], ["W", -14.18, -4.69, 1.54], ["W", -11.0, -4.7, 1.49], ["W", -9.45, -3.16, -0.02], ["W", -12.58, -9.44, 6.29], ["W", -10.98, -7.88, 4.74], ["W", -9.46, -6.26, 3.14], ["W", -7.83, -4.73, 1.54], ["W", -6.27, -3.17, -0.02], ["W", -11.01, -11.0, 7.86], ["W", -9.43, -9.43, 6.29], ["W", -7.87, -7.86, 4.71], ["W", -6.3, -6.29, 3.14], ["W", -4.7, -4.73, 1.58], ["W", -3.15, -3.14, 0.0], ["W", -1.57, -1.57, -1.57], ["W", -9.45, -12.59, 9.42], ["W", -7.86, -10.99, 7.86], ["W", -6.29, -9.43, 6.31], ["W", -4.72, -7.86, 4.72], ["W", -3.15, -6.28, 3.14], ["W", -1.57, -4.72, 1.57], ["W", -0.03, -3.11, 0.02], ["W", -1.56, -7.86, 4.71], ["W", 0.0, -6.29, 3.15], ["W", -12.55, -3.17, 3.14], ["W", -12.59, -6.29, 6.26], ["W", -11.0, -4.71, 4.78], ["W", -7.83, -4.74, 4.73], ["W", -6.27, -3.17, 3.17], ["W", -4.74, -1.57, 1.57], ["W", 3.14, -12.57, 6.29]]}, "run_times": ["relaxations with the learned potential PET-MAD, and not DFT, 4 runs (200 atoms): 24 to 57 s each on 4 vCPUs (AMD EPYC).", "PBEsol relaxation, in VASP, 4 runs (200 atoms): 775 to 2,087 s each on 32 vCPUs (AMD EPYC, Intel Xeon).", "r²SCAN single point with optical matrix elements, in VASP, 6 runs (200 atoms): 2,029 to 2,834 s each on 32 vCPUs (AMD EPYC).", "PBEsol single point with optical matrix elements, in VASP, 6 runs (200 atoms): 1,462 to 3,440 s each on 32 vCPUs (AMD EPYC, Intel Xeon).", "LDA single point with optical matrix elements, in VASP, 6 runs (200 atoms): 1,051 to 3,175 s each on 32 vCPUs (AMD EPYC, Intel Xeon)."]}